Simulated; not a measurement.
{"material": "amorphous Sb₂₉Te₆₃Se₈", "family": "selector and phase-change alloys", "design": {"base": "Te", "second": "Se", "second_percent": 8, "third": "Sb", "third_percent": 29, "fourth": null, "fourth_percent": 0}, "nominal_atomic_percent": {"Sb": 29.0, "Se": 8.0, "Te": 63.0}, "method": "One cell of this glass, which learned potentials quenched from the melt and DFT then relaxed. One cell's values scatter about the glass's. The melts were cooled under a load, which was chosen to bring six trial glasses near their measured densities. So fast a quench leaves more disorder than a real glass has, and the composition may really crystallise or unmix. The cells were relaxed in r²SCAN+rVV10 at one k-point, without spin, first by VASP and then more tightly by our DFT code, which moved this cell's atoms by up to 0.07 Å. The density, the neighbours, the spectrum and HSE06's levels are our DFT code's, of the cells as it left them. The moduli, the formation energy and any dielectric constant are VASP's, of the cells as VASP had left them. A cell counts as relaxed if no force is over 0.15 eV/Å. A learned potential proposes how the ions follow a strain or a field, and directions in which it slides are pinned. That can leave one cell's modulus a fifth too high. The moduli are Voigt's averages, an upper bound. Neighbours are counted within 0.4 Å of the sum of their covalent radii but not across four-membered rings, and their means are over the atoms. The mean bond length averages each kind of bond's median. The formation energy is from the elements' crystals and molecules, whose runs had their own cutoff and k-meshes, with no correction. The electrons' responses are plain r²SCAN's. The spectrum is our DFT code's, of independent electrons on a 2×2×2 mesh, with the empty bands raised by HSE06's shift. Tauc's line is fitted where α is 100,000 to 400,000 per cm. The index is at 1550 nm, from that spectrum alone. The index leaves out the defects' absorption, below the Tauc gap or under 0.25 eV in r²SCAN. From that cut up to the foot of the range of Tauc's fit, or to 0.2 eV above the cut if that is higher, ε₂ is capped by a curve of Tauc's form, (1 − cut/E)², which is scaled to meet the spectrum there, so that ε₂ falls to zero with no step. That shape is a choice. The cut, and the share of ε₂ that the cap keeps, are the whole glass's. A nearly gapless cell's index can be a fifth from the others'. The gap between a cell's HSE06 levels is left out where its gap at Γ in r²SCAN+rVV10 is under 0.25 eV, as such a cell may have a lower state with spin.", "check_against_measurements": {"summary": "Against measurements on chalcogenide films and glasses, this method's mean error, and its root-mean-square error in a change, were: density 3% low and 4% (32 cases, and 1 with no value); Young's modulus 14% low and 20% (32 cases); index 7% high and 11% (18 cases); dielectric constant κ 4% high and 24% (8 cases, and 2 with no value); Tauc gap 22% low and 29% (27 cases). Over amorphous materials of all sorts, they were 1% high and 2% for 50 bond lengths, and 1% high and 13% for 53 coordination numbers. Between like materials the Tauc gap did no better than predicting no change. There were too few cases to judge dielectric constant κ. No formation energy or thermal conductivity was compared. The check didn't have the cap on the spectrum, or our DFT code's relaxation, spectra and levels, so the errors with those are untested.", "properties": {"density": {"bar": "met", "least_change_taken_as_resolved": "10%"}, "Young's modulus": {"bar": "missed, with an error in a change of 20%, against a bar of 13% and 44% for predicting no change", "least_change_taken_as_resolved": "22%"}, "refractive index": {"bar": "missed, with an error in a change of 11%, against a bar of 3.5% and 22% for predicting no change", "least_change_taken_as_resolved": "13%"}, "mean bond length": {"bar": "missed, with an error in a change of 2.7% among films, against a bar of 2% and 22% for predicting no change", "least_change_taken_as_resolved": "4%"}, "mean coordination number": {"bar": "missed, with an error in a change of 13% (15% among films), against a bar of 10% and 69% for predicting no change", "least_change_taken_as_resolved": "17%"}}, "failed": {"Tauc gap, between like materials": "an error in a change of 29%, against a bar of 9% and 24% for predicting no change"}}, "atoms_in_the_cell": {"Sb": 28, "Se": 8, "Te": 61}, "density_g_per_cm3": 5.841, "youngs_modulus_gpa": null, "mean_coordination": 2.474, "mean_bond_length_angstrom": 2.843, "formation_energy_ev_per_atom": 0.007, "refractive_index": 4.993, "tauc_gap_ev": 0.47, "bulk_modulus_gpa": null, "shear_modulus_gpa": null, "hse06_gap_between_levels_at_gamma_ev": null, "failures": ["It gave no response to a field. As VASP had left it, its gap in r²SCAN is under 0.25 eV, which is too narrow for a finite field."], "structure_from_the_learned_potential": {"cubic_cell_side_angstrom": 14.828, "positions_angstrom": {"Sb": [[3.535, 5.244, 3.908], [7.18, 2.753, 12.706], [8.931, 13.204, 4.491], [2.693, 4.513, 8.237], [13.782, 7.358, 8.777], [3.306, 14.35, 11.713], [10.1, 5.326, 8.892], [7.364, 6.128, 2.5], [10.545, 6.987, 14.581], [4.835, 1.965, 5.95], [6.605, 5.678, 6.572], [3.577, 9.929, 9.549], [5.314, 0.042, 9.517], [4.473, 4.763, 14.658], [12.221, 5.685, 4.967], [5.129, 12.819, 5.413], [12.372, 12.745, 6.878], [12.116, 0.184, 2.916], [5.343, 9.09, 4.686], [10.402, 12.378, 12.976], [5.447, 6.285, 10.421], [1.488, 4.151, 11.991], [14.163, 8.643, 2.086], [3.487, 12.519, 0.679], [14.81, 1.894, 0.827], [6.985, 13.659, 0.033], [8.489, 11.861, 8.188], [13.592, 1.255, 11.897]], "Se": [[1.362, 2.825, 9.681], [9.852, 0.814, 1.69], [13.829, 13.5, 11.48], [1.185, 1.62, 12.939], [9.882, 11.065, 6.187], [5.9, 3.971, 4.338], [4.154, 3.694, 12.285], [12.538, 4.155, 8.95]], "Te": [[14.055, 11.949, 4.557], [7.946, 7.845, 0.336], [2.415, 10.057, 1.895], [7.702, 5.386, 11.79], [7.996, 7.661, 4.88], [8.091, 14.186, 12.372], [5.656, 10.525, 7.224], [12.387, 10.053, 13.434], [13.576, 11.416, 0.626], [2.905, 10.901, 4.47], [12.576, 0.454, 14.425], [5.068, 12.23, 10.768], [10.278, 4.165, 0.498], [7.526, 14.234, 6.816], [7.993, 0.976, 3.463], [3.259, 8.412, 13.452], [1.854, 0.05, 4.17], [5.556, 8.741, 11.93], [0.799, 14.057, 1.798], [3.014, 3.111, 1.639], [11.978, 7.302, 11.043], [1.486, 9.703, 11.689], [0.728, 13.622, 9.604], [10.625, 9.624, 9.778], [8.877, 2.316, 9.855], [2.194, 3.057, 5.801], [10.752, 13.175, 9.585], [13.183, 4.492, 0.173], [8.933, 10.21, 11.85], [13.416, 2.771, 3.245], [0.008, 7.835, 14.275], [1.532, 12.366, 13.478], [11.315, 11.855, 2.512], [7.392, 7.523, 8.759], [11.4, 7.826, 2.282], [10.006, 3.022, 12.669], [13.166, 9.395, 5.203], [1.496, 10.61, 7.645], [11.265, 1.085, 9.195], [4.786, 7.308, 2.108], [9.277, 11.458, 0.623], [6.745, 11.605, 3.355], [5.753, 11.16, 14.432], [13.397, 3.632, 6.56], [0.557, 6.253, 3.421], [9.914, 4.22, 4.23], [11.19, 0.246, 5.616], [11.063, 7.295, 7.021], [1.552, 7.129, 10.202], [5.314, 3.478, 8.647], [0.739, 7.964, 5.74], [8.981, 3.622, 6.8], [1.356, 5.452, 0.31], [6.86, 3.295, 0.633], [3.386, 14.499, 7.57], [14.181, 0.106, 7.59], [13.173, 4.621, 12.189], [3.886, 7.085, 6.325], [4.569, 0.325, 3.421], [4.559, 0.339, 14.117], [13.951, 10.249, 9.092]]}}, "structure_relaxed_by_dft": {"cubic_cell_side_angstrom": 14.98, "positions_angstrom": {"Sb": [[3.573, 5.257, 3.882], [7.755, 2.577, 12.854], [9.082, 13.188, 4.541], [2.582, 4.497, 8.266], [13.688, 7.389, 8.867], [3.626, 14.268, 11.755], [10.06, 5.265, 8.981], [7.405, 6.17, 2.543], [10.616, 7.383, 14.789], [4.77, 1.851, 6.054], [6.551, 5.678, 6.615], [3.418, 9.512, 9.449], [5.575, 14.735, 9.534], [5.03, 4.644, 14.446], [12.395, 5.792, 5.121], [5.182, 12.84, 5.425], [12.542, 13.051, 6.972], [12.177, 0.281, 3.015], [5.388, 9.177, 4.681], [10.394, 12.332, 13.224], [5.479, 6.081, 10.623], [1.777, 3.888, 12.031], [14.044, 8.986, 2.184], [3.489, 12.651, 0.723], [14.835, 2.103, 0.86], [7.072, 13.682, 0.22], [8.585, 11.924, 8.22], [13.719, 1.313, 12.077]], "Se": [[1.526, 2.625, 9.728], [9.929, 0.944, 1.791], [13.804, 13.704, 11.673], [1.148, 1.55, 13.106], [9.989, 11.16, 6.246], [5.832, 4.024, 4.297], [4.307, 3.236, 12.36], [12.607, 4.275, 9.08]], "Te": [[14.21, 12.209, 4.738], [7.98, 8.036, 0.461], [2.265, 10.298, 1.933], [7.352, 5.449, 12.63], [7.987, 7.729, 4.924], [8.36, 14.302, 12.767], [5.639, 10.55, 7.222], [13.007, 10.262, 13.533], [14.045, 12.113, 0.359], [2.851, 10.899, 4.54], [12.543, 0.782, 14.606], [5.237, 12.199, 10.718], [10.679, 4.552, 0.329], [7.584, 14.255, 6.793], [8.089, 0.965, 3.607], [3.4, 8.611, 13.617], [1.796, 0.058, 4.246], [5.619, 8.67, 12.0], [0.925, 14.44, 1.717], [2.89, 3.297, 1.409], [12.051, 7.46, 11.21], [1.541, 9.621, 11.783], [0.565, 13.752, 9.827], [10.643, 9.752, 9.998], [8.559, 2.3, 9.768], [2.141, 2.969, 5.868], [10.621, 13.384, 9.787], [13.889, 4.93, 14.915], [8.917, 10.204, 12.069], [13.518, 2.818, 3.312], [14.732, 8.262, 14.491], [1.508, 12.609, 13.652], [11.592, 12.095, 2.5], [7.397, 7.339, 8.972], [11.405, 7.876, 2.446], [10.432, 3.487, 12.812], [13.278, 9.624, 5.281], [1.393, 10.605, 7.759], [11.052, 1.116, 9.424], [4.815, 7.229, 2.084], [9.446, 11.507, 0.78], [6.838, 11.608, 3.37], [5.719, 11.29, 14.487], [13.414, 3.659, 6.722], [0.645, 6.796, 3.151], [10.006, 4.557, 4.322], [11.183, 0.273, 5.688], [11.131, 7.358, 7.194], [1.748, 7.166, 10.176], [5.258, 3.6, 8.605], [0.565, 8.036, 5.739], [9.104, 3.593, 6.818], [1.811, 5.495, 0.031], [6.979, 2.947, 0.651], [3.513, 14.579, 7.621], [14.248, 0.189, 7.861], [13.619, 4.818, 12.208], [3.937, 7.073, 6.31], [4.473, 0.39, 3.452], [4.807, 0.252, 14.172], [14.042, 10.257, 9.245]]}}, "structure_as_vasp_had_left_it": {"cubic_cell_side_angstrom": 14.981, "positions_angstrom": {"Sb": [[3.55, 5.254, 3.877], [7.766, 2.588, 12.871], [9.093, 13.189, 4.553], [2.55, 4.497, 8.241], [13.653, 7.362, 8.853], [3.621, 14.259, 11.752], [10.027, 5.28, 8.997], [7.411, 6.146, 2.55], [10.629, 7.411, 14.796], [4.761, 1.837, 6.05], [6.537, 5.663, 6.613], [3.422, 9.465, 9.454], [5.58, 14.735, 9.524], [5.022, 4.639, 14.467], [12.396, 5.793, 5.105], [5.204, 12.83, 5.437], [12.528, 13.056, 6.99], [12.176, 0.296, 3.01], [5.388, 9.176, 4.674], [10.406, 12.315, 13.234], [5.47, 6.027, 10.643], [1.769, 3.902, 12.019], [14.062, 9.008, 2.192], [3.515, 12.661, 0.72], [14.83, 2.126, 0.843], [7.093, 13.677, 0.225], [8.578, 11.908, 8.229], [13.716, 1.316, 12.074]], "Se": [[1.502, 2.626, 9.718], [9.919, 0.955, 1.792], [13.813, 13.702, 11.68], [1.147, 1.561, 13.109], [10.0, 11.16, 6.257], [5.819, 4.018, 4.299], [4.311, 3.249, 12.354], [12.602, 4.293, 9.078]], "Te": [[14.196, 12.228, 4.737], [7.983, 8.04, 0.479], [2.288, 10.308, 1.941], [7.357, 5.46, 12.662], [7.978, 7.722, 4.933], [8.385, 14.31, 12.772], [5.673, 10.523, 7.23], [13.007, 10.296, 13.536], [14.069, 12.142, 0.372], [2.854, 10.933, 4.552], [12.526, 0.779, 14.609], [5.254, 12.199, 10.721], [10.691, 4.574, 0.326], [7.59, 14.264, 6.808], [8.068, 0.957, 3.611], [3.38, 8.622, 13.623], [1.811, 0.044, 4.245], [5.601, 8.653, 11.99], [0.965, 14.461, 1.691], [2.878, 3.291, 1.392], [12.021, 7.46, 11.202], [1.524, 9.595, 11.762], [0.568, 13.739, 9.825], [10.613, 9.768, 9.994], [8.544, 2.326, 9.769], [2.115, 2.938, 5.835], [10.607, 13.404, 9.791], [13.917, 4.957, 14.907], [8.901, 10.195, 12.089], [13.535, 2.829, 3.318], [14.729, 8.283, 14.483], [1.52, 12.63, 13.655], [11.61, 12.106, 2.515], [7.397, 7.31, 8.988], [11.414, 7.895, 2.463], [10.448, 3.505, 12.807], [13.279, 9.631, 5.281], [1.377, 10.567, 7.757], [11.049, 1.14, 9.429], [4.818, 7.214, 2.078], [9.449, 11.503, 0.795], [6.857, 11.591, 3.366], [5.736, 11.284, 14.475], [13.43, 3.667, 6.727], [0.642, 6.803, 3.15], [10.006, 4.539, 4.31], [11.186, 0.293, 5.694], [11.118, 7.366, 7.185], [1.773, 7.107, 10.152], [5.232, 3.585, 8.602], [0.595, 8.067, 5.742], [9.077, 3.606, 6.814], [1.849, 5.509, 14.98], [6.991, 2.937, 0.67], [3.509, 14.555, 7.612], [14.239, 0.199, 7.874], [13.625, 4.827, 12.197], [3.908, 7.072, 6.303], [4.513, 0.349, 3.454], [4.831, 0.254, 14.16], [14.025, 10.238, 9.252]]}}, "notes_on_the_results": {"why_null": "Values of hse06_gap_between_levels_at_gamma_ev that aren't known to be sound are left out. Values of youngs_modulus_gpa, bulk_modulus_gpa and shear_modulus_gpa that aren't known to be sound are left out."}, "run_times": ["melt and quench on a learned NEP in LAMMPS, and an anneal on PET-MAD-S 1.6, 6 runs (97 to 103 atoms): 1,149 to 1,503 s each on 4 vCPUs (AMD EPYC).", "r²SCAN+rVV10 relaxation in our DFT code, 5 runs (97 to 103 atoms): 137 to 609 s each on 8 vCPUs (Intel Xeon).", "r²SCAN optical spectrum and HSE06 levels in our DFT code, 5 runs (97 to 103 atoms): 130 to 294 s each on 16 vCPUs (AMD EPYC, Intel Xeon)."]}